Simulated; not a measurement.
{"formula": "Ti2Rh5P", "space_group": "Pbam", "property": "band gap", "method": {"name": "HSE06, without phonons or spin–orbit coupling", "program": "dft", "known_error": "In our tests HSE06 closed several narrow gaps, of up to 0.3 eV, and an optical one of 0.75 eV. A zero can also be false where the real crystal has a lower symmetry."}, "values": {"band_gap_eV": 0.0}, "structure": {"cell": {"a": 5.399, "b": 10.388, "c": 3.887}, "sites": [["Ti", "4g", 0.1672, 0.1433, 0], ["Rh", "2b", 0, 0, 0.5], ["Rh", "4g", 0.1809, 0.3982, 0], ["Rh", "4h", 0.0797, 0.7367, 0.5], ["P", "2d", 0, 0.5, 0.5]], "relaxed_in": "r²SCAN", "starting_structure": "a guess, made by putting other elements into another crystal's structure, and relaxing or resizing it with learned potentials"}, "ground_state": {"method": "r²SCAN", "program": "dft", "energy_above_hull_meV_per_atom": 0, "band_gap_eV": 0.0, "magnetic_order": "none"}, "notes_on_the_results": {"notes": ["The valence and conduction bands overlap, by at least 0.41 eV."]}, "run_times": {"this_property": ["HSE06 single point with band energies (16 atoms, 72 k-points, bands at 11 k-points): 48 s on 16 vCPUs (AMD EPYC)."]}}